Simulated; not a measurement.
{"formula": "Cd2Zn2TeSe3", "space_group": "C2", "property": "dielectric response", "method": {"name": "r²SCAN perturbation theory for the field, and r²SCAN+rVV10 finite displacements for the vibrations, at 0 K", "program": "dft", "known_error": "In our tests against measurements, in r²SCAN, electronic permittivities of main-group and closed-shell compounds were typically 4% too high (65 crystals), and static ones under 20 were 4% off (85, mostly measured at room temperature)."}, "notes": ["In our tests on crystals that have gaps under 1.5 eV and no Pb or Bi, the electronic permittivity was up to 40% off.", "The indices and the reflectance, at normal incidence, hold well below the gap and above the vibrations, and the polarisability is by Clausius and Mossotti's relation. A single permittivity is a mean over directions, and the single index and the reflectance follow from the mean electronic permittivity. The principal indices are listed lowest first, and the birefringence is their spread.", "Tensors have x along a and y in the plane of a and b, and a Born tensor is that of the atom at its site's listed position, with a row for each direction of the field. An element's sites are numbered in the structure's order.", "The listed frequencies are harmonic, at Γ and transverse, with each degenerate set given once. Stability away from Γ wasn't calculated.", "The static permittivity is for a cell that keeps its shape, so it leaves out any part from a piezoelectric strain.", "The values leave out spin–orbit coupling.", "The remaining notes are on the crystal's structure and ground state.", "The gap in r²SCAN+rVV10 is typically 20 to 30% too narrow, by our tests.", "With spin–orbit coupling a gap in r²SCAN+rVV10 is usually too narrow, so it needn't be nearer the real one than the gap without."], "caution": "Some of these results are doubtful; see the notes after them.", "structure": {"cell": {"a": 13.194, "b": 6.001, "c": 6.009, "beta": 116.52}, "sites": [["Cd", "4c", 0.1294, 0, 0.869], ["Zn", "4c", 0.1299, 0.5229, 0.3917], ["Te", "2a", 0, 0.2897, 0], ["Se", "2b", 0, 0.7364, 0.5], ["Se", "4c", 0.2499, 0.2645, 0.7224]], "relaxed_in": "r²SCAN+rVV10", "starting_structure": "a calculated one from the Open Quantum Materials Database"}, "values": {"static_permittivity": 10.1, "electronic_permittivity": 6.86, "ionic_permittivity": 3.22, "refractive_index": 2.62, "principal_refractive_indices": [2.603, 2.622, 2.631], "birefringence": 0.028, "reflectance_below_the_gap": 0.2, "electronic_polarisability_Å3_per_formula_unit": 33.6, "static_permittivity_tensor": [[10.0, 0, 0], [0, 10.1, 0], [0, 0, 10.1]], "electronic_permittivity_tensor": [[6.78, 0, 0], [0, 6.87, 0], [0, 0, 6.92]], "born_charges_e": [{"site": "Cd", "mean": 2.22, "tensor": [[2.14, -0.01, -0.07], [0.04, 2.27, -0.06], [-0.05, 0.01, 2.25]]}, {"site": "Zn", "mean": 2.09, "tensor": [[2.13, 0.04, 0.05], [-0.02, 2.06, 0], [0.02, -0.06, 2.09]]}, {"site": "Te", "mean": -1.85, "tensor": [[-1.77, 0, -0.06], [0, -1.83, 0], [-0.1, 0, -1.95]]}, {"site": "Se1", "mean": -2.26, "tensor": [[-2.43, 0, 0], [0, -2.2, 0], [0.03, 0, -2.17]]}, {"site": "Se2", "mean": -2.25, "tensor": [[-2.17, 0.08, 0.04], [0.19, -2.32, 0.02], [0.06, 0.11, -2.28]]}], "infrared_active_frequencies_cm-1": [46, 47, 60, 61, 74, 75, 146, 147, 152, 160, 166, 167, 173, 177, 181, 186, 193, 197, 204, 208, 214], "permittivity_that_each_adds": [0.0, 0.0, 0.0, 0.04, 0.03, 0.02, 0.16, 0.21, 0.13, 0.0, 0.3, 0.02, 0.11, 0.41, 0.62, 0.21, 0.45, 0.01, 0.22, 0.02, 0.25], "other_optical_frequencies_cm-1": [], "highest_polar_longitudinal_frequency_cm-1": 233}, "ground_state": {"method": "r²SCAN+rVV10", "program": "dft", "energy_above_hull_meV_per_atom": 25, "magnetic_order": "none"}, "notes_on_the_results": {"notes": ["The least direct gap is only 1.27 eV in r²SCAN, whose gaps are usually too narrow, so the electronic permittivity and the figures that follow from it may be too large. In our tests r²SCAN's ε∞ was 7% above measurement in GaAs, but 29% in Cu₂O, whose band edge has d states.", "Of the 3.22 that the ions add to the mean permittivity, 0.62 comes from the vibration at 181 cm⁻¹ (kinetic energy 59% Se, 26% Cd and 13% Zn), 0.45 from that at 193 cm⁻¹ (51% Se and 44% Zn) and 0.41 from that at 177 cm⁻¹ (64% Se and 29% Cd). The lowest vibration that adds 0.1 or more is at 146 cm⁻¹ (57% Cd, 24% Te and 17% Zn), and adds 0.16. The polar vibrations' mean frequency, weighted by what each adds and taken over inverse squares, is 174 cm⁻¹. That leaves out those under 75 cm⁻¹, which together add only 0.08.", "The lowest optical vibration's kinetic energy is 56% Cd, 22% Se and 12% Te, and the highest one's 60% Se and 39% Zn."]}, "run_times": {"this_property": ["r²SCAN+rVV10 finite-difference Γ-point phonons with their ground state (8 atoms, 120 k-points): 8 s on one H100 GPU.", "r²SCAN DFPT permittivity and Born charges with their ground state (8 atoms, 120 k-points, 8×8×8 k-mesh for the density and further k-points of its own for the field's response): 3.5 min on 16 vCPUs (Intel Xeon).", "Together these used 55 vCPU-minutes and 8 s of an H100."]}}